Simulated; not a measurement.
{"formula": "AgScCr2O8·2H2O", "space_group": "P-1", "property": "phonon spectrum", "method": {"name": "harmonic phonons by finite displacements in r²SCAN", "program": "The DFT code for the forces and phonopy 4.13 for the interpolation, with our own scripts for the force constants and sums", "known_error": "In our tests of r²SCAN on insulators without moments, the highest optical frequency at Γ, without any longitudinal shift, was typically 1.3% from the measured one (91 crystals) and the entropy at 298 K 1.2% (62), with nine in ten within about 6 and 4%, but one soft polar mode was 30% too low."}, "notes": ["The force constants are from frozen waves at 8 distinct wavevectors, on a superlattice that is at least 11 Å across. One further wave was calculated apart, and the interpolation doesn't use it.", "The LO–TO splitting is from Born charges and ε∞ found by perturbation theory with r²SCAN.", "The optical frequencies at Γ are without the shift of the longitudinal modes.", "The sums over the modes are given whether or not the crystal survives to each temperature, and leave out anharmonicity and thermal expansion.", "An instability between the calculated wavevectors could be missed, as could a weak one to a uniform strain.", "The Debye temperature is that of a Debye spectrum with the same mean frequency, and can lie far from the usual one, which rests on the sound waves.", "Wavevectors q are in the reciprocal axes of the conventional cell.", "The remaining notes are on the crystal's structure and ground state.", "The gap in r²SCAN is typically 20 to 30% too narrow, by our tests."], "caution": "Some of these results are doubtful; see the notes after them.", "values": {"has_imaginary_modes": false, "highest_frequency_cm-1": 3527, "optical_frequencies_at_gamma_cm-1": [59, 68, 76, 96, 101, 112, 116, 122, 126, 136, 154, 162, 180, 190, 201, 201, 230, 253, 288, 317, 336, 341, 357, 361, 383, 390, 401, 403, 421, 427, 441, 470, 541, 624, 625, 675, 681, 786, 796, 854, 907, 926, 935, 990, 993, 1547, 1550, 3405, 3417, 3462, 3465], "highest_longitudinal_frequency_at_gamma_cm-1": 3527, "frequencies_at_zone_boundary_cm-1": {"q = (0, 1/2, 1/2)": [38, 48, 53, 57, 68, 90, 96, 96, 110, 117, 121, 147, 152, 158, 160, 176, 186, 214, 227, 233, 249, 290, 311, 337, 347, 359, 367, 381, 393, 406, 410, 415, 416, 441, 491, 538, 624, 627, 673, 689, 789, 801, 867, 909, 934, 950, 989, 1008, 1540, 1551, 3403, 3408, 3476, 3495], "q = (1/2, 0, 1/2)": [40, 54, 55, 76, 88, 88, 90, 106, 121, 122, 131, 148, 148, 154, 175, 178, 200, 216, 224, 231, 250, 277, 328, 337, 364, 366, 381, 385, 390, 400, 405, 423, 452, 455, 507, 518, 592, 633, 676, 679, 796, 847, 884, 927, 928, 944, 1001, 1002, 1545, 1545, 3404, 3407, 3481, 3481], "q = (0, 0, 1/2)": [41, 48, 53, 55, 64, 84, 98, 103, 113, 118, 124, 129, 142, 148, 155, 163, 196, 210, 212, 247, 250, 296, 319, 333, 344, 357, 364, 384, 390, 393, 410, 415, 446, 453, 472, 543, 624, 630, 690, 712, 784, 798, 900, 905, 925, 933, 990, 1028, 1545, 1550, 3398, 3425, 3479, 3507], "q = (0, 1/2, 0)": [44, 53, 67, 71, 73, 88, 92, 106, 110, 115, 123, 128, 129, 159, 164, 176, 193, 200, 204, 250, 252, 292, 312, 332, 352, 364, 370, 378, 388, 400, 403, 407, 430, 431, 497, 541, 622, 629, 676, 683, 792, 798, 883, 907, 942, 959, 982, 1001, 1549, 1549, 3415, 3426, 3462, 3466], "q = (1/2, 1/2, 0)": [45, 55, 64, 71, 81, 82, 89, 107, 125, 135, 138, 145, 147, 160, 177, 191, 193, 211, 213, 220, 250, 282, 327, 339, 360, 370, 379, 380, 389, 407, 411, 421, 440, 446, 506, 544, 594, 621, 671, 676, 816, 859, 860, 912, 938, 953, 985, 992, 1542, 1554, 3410, 3417, 3462, 3464], "q = (1/2, 0, 0)": [49, 53, 65, 71, 86, 90, 101, 107, 115, 116, 128, 146, 149, 152, 176, 186, 194, 200, 213, 224, 252, 281, 324, 347, 359, 366, 373, 387, 397, 400, 405, 424, 451, 452, 510, 539, 592, 623, 670, 677, 817, 826, 860, 924, 939, 972, 992, 993, 1545, 1553, 3413, 3414, 3463, 3463], "q = (1/2, 1/2, 1/2)": [50, 55, 66, 78, 91, 95, 98, 102, 116, 124, 131, 139, 148, 165, 166, 179, 209, 220, 221, 238, 251, 276, 325, 346, 361, 363, 380, 381, 391, 397, 410, 418, 438, 456, 500, 531, 593, 621, 675, 686, 834, 845, 855, 923, 936, 944, 989, 999, 1542, 1547, 3400, 3411, 3478, 3483]}, "dispersion_cm-1": {"(ζ, 0, 0)": {"ζ = 0": [0, 0, 0, 62, 68, 76, 96, 101, 115, 116, 122, 128, 136, 160, 162, 180, 190, 201, 201, 230, 271, 306, 336, 341, 352, 357, 371, 384, 390, 401, 419, 421, 441, 444, 474, 541, 624, 625, 675, 681, 796, 814, 907, 926, 926, 955, 990, 1001, 1547, 1551, 3408, 3417, 3461, 3465], "ζ = 1/4*": [34, 39, 53, 73, 84, 91, 92, 102, 107, 114, 132, 134, 141, 155, 165, 175, 194, 201, 212, 228, 265, 295, 332, 341, 356, 364, 377, 387, 388, 396, 411, 421, 447, 449, 480, 547, 608, 626, 670, 681, 806, 820, 883, 926, 933, 964, 989, 999, 1545, 1553, 3409, 3417, 3462, 3464], "ζ = 1/2": [49, 53, 65, 71, 86, 90, 101, 107, 115, 116, 128, 146, 149, 152, 176, 186, 194, 200, 213, 224, 252, 281, 324, 347, 359, 366, 373, 387, 397, 400, 405, 424, 451, 452, 510, 539, 592, 623, 670, 677, 817, 826, 860, 924, 939, 972, 992, 993, 1545, 1553, 3413, 3414, 3463, 3463]}, "(0, ζ, 0)": {"ζ = 0": [0, 0, 0, 59, 68, 80, 96, 101, 112, 116, 122, 127, 136, 162, 164, 180, 196, 201, 201, 230, 254, 299, 317, 336, 341, 357, 361, 384, 390, 401, 403, 421, 430, 441, 482, 541, 624, 625, 675, 681, 789, 796, 888, 907, 926, 968, 990, 993, 1547, 1553, 3417, 3422, 3461, 3465], "ζ = 1/4*": [32, 41, 55, 59, 72, 83, 97, 98, 105, 109, 118, 132, 147, 157, 162, 178, 192, 200, 208, 239, 252, 296, 314, 333, 348, 360, 366, 382, 387, 400, 406, 413, 429, 437, 490, 541, 623, 627, 675, 683, 790, 798, 886, 907, 934, 964, 984, 999, 1544, 1555, 3414, 3426, 3462, 3466], "ζ = 1/2": [44, 53, 67, 71, 73, 88, 92, 106, 110, 115, 123, 128, 129, 159, 164, 176, 193, 200, 204, 250, 252, 292, 312, 332, 352, 364, 370, 378, 388, 400, 403, 407, 430, 431, 497, 541, 622, 629, 676, 683, 792, 798, 883, 907, 942, 959, 982, 1001, 1549, 1549, 3415, 3426, 3462, 3466]}, "(0, 0, ζ)": {"ζ = 0": [0, 0, 0, 60, 68, 77, 97, 101, 112, 117, 122, 126, 136, 154, 162, 180, 190, 201, 214, 230, 254, 311, 325, 337, 341, 357, 361, 383, 390, 401, 406, 421, 441, 448, 472, 541, 624, 630, 681, 719, 786, 796, 897, 907, 926, 935, 990, 1028, 1547, 1550, 3411, 3417, 3461, 3516], "ζ = 1/4*": [23, 33, 56, 60, 74, 77, 91, 101, 111, 116, 121, 126, 137, 153, 162, 168, 189, 204, 219, 237, 252, 307, 319, 334, 343, 356, 363, 384, 390, 396, 409, 419, 443, 451, 472, 542, 624, 630, 685, 716, 785, 797, 899, 906, 926, 934, 990, 1028, 1546, 1550, 3402, 3423, 3470, 3512], "ζ = 1/2": [41, 48, 53, 55, 64, 84, 98, 103, 113, 118, 124, 129, 142, 148, 155, 163, 196, 210, 212, 247, 250, 296, 319, 333, 344, 357, 364, 384, 390, 393, 410, 415, 446, 453, 472, 543, 624, 630, 690, 712, 784, 798, 900, 905, 925, 933, 990, 1028, 1545, 1550, 3398, 3425, 3479, 3507]}}, "density_of_states": {"bin_width_cm-1": 200, "percent_of_modes": [31, 24, 12, 8, 13, 1, 0, 4, 0, 0, 0, 0, 0, 0, 0, 0, 0, 7]}, "mean_frequency_cm-1": 658, "mean_frequency_by_element_cm-1": {"Ag": 78, "Sc": 262, "Cr": 439, "O": 420, "H": 1608}, "debye_temperature_of_the_mean_frequency_K": 1263, "widest_gap_cm-1": 1842, "branch_groups": [{"branches": 36, "range_cm-1": [0, 549], "kinetic_energy_percent": {"O": 65, "Cr": 11}}, {"branches": 2, "range_cm-1": [591, 634], "kinetic_energy_percent": {"H": 92}}, {"branches": 2, "range_cm-1": [668, 729], "kinetic_energy_percent": {"H": 83, "O": 14}}, {"branches": 6, "range_cm-1": [783, 972], "kinetic_energy_percent": {"O": 75, "Cr": 22}}, {"branches": 2, "range_cm-1": [981, 1035], "kinetic_energy_percent": {"O": 70, "Cr": 29}}, {"branches": 2, "range_cm-1": [1540, 1555], "kinetic_energy_percent": {"H": 92}}, {"branches": 2, "range_cm-1": [3397, 3429], "kinetic_energy_percent": {"H": 96}}, {"branches": 2, "range_cm-1": [3461, 3527], "kinetic_energy_percent": {"H": 92}}], "zero_point_energy_meV_per_atom": 122.4, "vibrational_free_energy_meV_per_atom": {"50 K": 122, "100 K": 120, "200 K": 110, "298 K": 93, "600 K": 10, "1000 K": -148}, "vibrational_entropy_J_per_K_mol_atoms": {"50 K": 2.2, "100 K": 6.2, "200 K": 13.5, "298 K": 19.4, "600 K": 32.3, "1000 K": 43.2}, "isochoric_heat_capacity_J_per_K_mol_atoms": {"50 K": 3.9, "100 K": 7.9, "200 K": 13.2, "298 K": 16.2, "600 K": 20.4, "1000 K": 22.3}, "isochoric_specific_heat_at_298_K_J_per_g_K": 0.695, "mean_on_site_force_constant_N_per_m": {"Ag": 51, "Sc": 240, "Cr": 966, "O": 321, "H": 253}, "rms_displacement_along_one_axis_at_298_K_Å": null, "rms_displacement_along_one_axis_at_0_K_Å": null, "rms_displacement_by_axis_at_298_K_Å": null}, "structure": {"cell": {"a": 5.585, "b": 6.04, "c": 7.32, "alpha": 110.95, "beta": 90.16, "gamma": 117.43}, "sites": [["Ag", "1a", 0, 0, 0], ["Sc", "1b", 0, 0, 0.5], ["Cr", "2i", 0.3647, 0.7627, 0.1825], ["O", "2i", 0.1744, 0.9201, 0.2474], ["O", "2i", 0.2196, 0.4201, 0.5613], ["O", "2i", 0.2153, 0.4786, 0.2118], ["O", "2i", 0.319, 0.0367, 0.6759], ["O", "2i", 0.3883, 0.7025, 0.9539], ["H", "2i", 0.2415, 0.493, 0.459], ["H", "2i", 0.2938, 0.5633, 0.697]], "relaxed_in": "r²SCAN", "starting_structure": "a measured one from the Crystallography Open Database"}, "ground_state": {"method": "r²SCAN", "program": "dft", "energy_above_hull_meV_per_atom": 0, "magnetic_order": "none"}, "notes_on_the_results": {"notes": ["No mode is imaginary at the wavevectors that were calculated. Between them the interpolation dips to 20i cm⁻¹ in a few modes, which is probably its own error. Calculated directly at q = (1/5, −2/5, 1/5), where it gave 17i, the lowest mode is 36 cm⁻¹. At its other dips, calculated directly, the lowest mode is 13 cm⁻¹ at q = (0, 1/8, −1/8).", "The zone's boundary is listed only where a wave doubles the cell. The softest mode there has 47% of its kinetic energy on O, 34% on Ag and 18% on Cr. O moves furthest.", "The displacements are unsettled and may be far off, and the sums at 50 to 200 K are less sure than the rest, since they rest on the longest waves, which the interpolation makes too soft.", "The dispersion's lines are in the reciprocal axes of the conventional cell, and run from Γ up to the wave that doubles the primitive cell. A point with * is interpolated, which is least sure for the lowest branches, and can make a real mode imaginary. At ζ = 0 the longitudinal modes have their shift for that direction. Here the interpolation may well make the lowest modes too soft."]}, "run_times": {"this_property": ["r²SCAN single point, 317 runs: from 10 s (18 atoms, 144 k-points) to 3.0 min (144 atoms, 24 k-points) on 16 vCPUs (AMD EPYC), summing to 3.2 h.", "r²SCAN DFPT permittivity and Born charges with their ground state (18 atoms, 80 k-points, further k-points of its own for the field's response): 29 s on 16 vCPUs (AMD EPYC).", "phonopy, phonon spectrum and thermal properties from given force constants (18 atoms): 13 s on 4 vCPUs (AMD EPYC).", "phonopy, phonon density of states from given force constants (18 atoms): 6 s on 4 vCPUs (AMD EPYC).", "phonopy, phonon dispersion from given force constants (18 atoms): 2 s on 4 vCPUs (AMD EPYC).", "Together these used 52 vCPU-hours."]}}